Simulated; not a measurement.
{"formula": "CaBi4O9", "space_group": "P2/c", "property": "self-trapping of a carrier as a small polaron", "of": {"carrier": "hole"}, "method": {"name": "r²SCAN supercell at one k-point, searched from several distortions in PBEsol, with the carrier's self-interaction avoided by taking its energy from an orbital of the distorted, neutral cell and its forces from a run with a twentieth of it, and corrected for the cell's size", "program": "VASP 6.6.1, with our DFT code for the permittivities, and pydefect 0.10.1 for the correction", "known_error": "In 34 cases in oxides and halides, of which only three were free holes, it agreed with measurement on whether a carrier traps itself."}, "notes": ["Only a few of the crystal's bonds and sites were distorted, so a trap elsewhere isn't ruled out.", "The values leave out spin–orbit coupling.", "The remaining notes are on the crystal's structure and ground state.", "The gap in r²SCAN is typically 20 to 30% too narrow, by our tests."], "structure": {"cell": {"a": 8.248, "b": 5.712, "c": 11.406, "beta": 129.98}, "sites": [["Ca", "2e", 0, 0.2399, 0.25], ["Bi", "4g", 0.202, 0.2992, 0.0497], ["Bi", "4g", 0.3882, 0.2491, 0.8541], ["O", "2f", 0.5, 0.4274, 0.25], ["O", "4g", 0.1062, 0.4219, 0.6372], ["O", "4g", 0.1792, 0.0747, 0.1744], ["O", "4g", 0.2694, 0.047, 0.9523], ["O", "4g", 0.2896, 0.4846, 0.4449]], "relaxed_in": "r²SCAN", "starting_structure": "a calculated one from the Materials Project"}, "values": {"trapping_energy_eV": 0.0}, "ground_state": {"method": "r²SCAN", "program": "our DFT code", "energy_above_hull_meV_per_atom": 26, "magnetic_order": "none"}, "notes_on_the_results": {"notes": ["The supercell has 56 atoms, and its images lie 10.0 Å apart. In that cell, at one mean-value k-point, away from Γ, VASP relaxed four starting distortions with PBEsol, and then with r²SCAN the lowest that stayed localised and the likeliest that didn't. In r²SCAN, at that k-point, the undistorted cell's highest filled orbital is 78% on O and 22% on Bi, counting only what lies within spheres about the atoms.", "No self-trapped hole was found. Held on a pair of O that were 2.70 Å apart, it costs 0.15 eV more than a free hole at the valence-band top, and is on the verge of spreading out. So the trapping energy is given as 0. A large polaron, wider than the cell, isn't ruled out.", "A starting distortion around a single atom was calculated for O, and for no other element. A lower state may have been missed, since the starting structures covered none of the two sites of Bi and three of the five sites of O."]}, "run_times": {"this_property": ["Our DFT code, r²SCAN single point (28 atoms, 24 k-points): 11 s on 4 vCPUs (Intel Xeon 6975P-C).", "Our DFT code, r²SCAN DFPT Γ-point phonons, permittivity and Born charges with their ground state (28 atoms, 48 k-points, further k-points of its own for the field's response): 8 s on one H100 GPU.", "pydefect, finite-size charge corrections, 4 runs: 2 to 3 s each on 4 vCPUs (AMD EPYC), summing to 10 s."]}}